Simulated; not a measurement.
{"step": "Rh(EtCp)(cod)* → Rh(cyclo[C(CHCH3)CHCHCHCH])(cod)* + H*", "covered_by": "CO*, 13 in the cell, or 7.3 a nm²", "abbreviations": {"EtCp": "ethylcyclopentadienyl, C7H9", "cod": "1,5-cyclooctadiene, C8H12"}, "face": "Rh(211)", "about": "Part of a network of reactions for the thermal atomic layer deposition of Rh on itself. The slab was cut from the crystal at rev-vdW-DF2's lattice (a = 3.811 Å), and is 8.4 Å thick, with its lowest 50% of atoms held. It has (111) terraces three atoms wide, between (100) steps. In rev-vdW-DF2's tests of this slab with Cl, CO and an adatom, a finer k-mesh than the energies' moved an energy of adsorption by up to 0.02 eV (1.3%), a wider cell (where the site was the same) by 0.006 eV (0.4%), and more held layers by 0.03 eV (1.7%), where the percentages are of those energies' mean size. The clean slab has no moment in rev-vdW-DF2, but r²SCAN+rVV10 has a magnetic state that is 2 meV an atom lower, which isn't used.", "method": "Plane-wave PAW DFT in our DFT code. rev-vdW-DF2 made the structures and vibrations, from starts that learned potentials proposed, and r²SCAN+rVV10, optB88-vdW and RPBE are single points on those structures. optB88-vdW is close kin to rev-vdW-DF2, so their agreement shows little. RPBE has no dispersion, so it binds large fragments too weakly, to the slab and to each other. A star marks what is adsorbed. Energies are electronic, with no zero-point energy unless they say so. PET-MAD ran with D3 dispersion. The slab is Rh120, with its lowest 60 atoms held, in a cell of 1.78 nm² by 27.5 Å, with a dipole correction. Its k-mesh is 2×2 shifted for structures and 2×2 shifted for energies, which are extrapolated from a Gaussian smearing of 0.2 eV. Each energy had a search for lower electronic states. rev-vdW-DF2's also tested for a magnet, and the other methods have spin only where it found one. In a bond or a structure the slab's atoms are marked (s) and the layer's (l), and z is from the slab's highest atom under the layer alone. Atoms count as bonded within 1.22 times the sum of their covalent radii plus 0.1 Å, and hollows of different stacking aren't told apart. Wavenumbers are with the slab held still, so by the reduced mass the stretch of a bond to one of its atoms is too low, by up to about half where that atom is much the lighter. The layer is held still too, so the stretch of a heavy atom's bond to one of its light atoms can be several times too low. The layer's copies are spectators, and whatever the equation names is added to them. Every structure has that same count, which stay whole on the slab but are arranged anew, and its energy is taken against the layer alone, as its own search arranged it, which needn't be the lowest way. What is added can squeeze the spectators into the rest of a small cell, which can cost more than on a wide face at this coverage. Only a metal atom that is added, bare or in a complex, may bond to spectators, and not if one of its ligands is their like. Any other bond to one counts as another species, and so as another step. Whether such a layer would form, or last at a process's temperature, isn't tested here. Each reactant and product is at its lowest found, in a cell of its own with the whole layer. But Rh(EtCp)(cod)* was sought by landing the free molecule, so a lower form may lie behind a barrier. A path may pass through such a form, and the values still count from the given one.", "the_layer_alone_in_rev-vdW-DF2": {"copies_by_their_bonds": {"C to 2 Rh": 9, "C to 3 Rh": 4}}, "search": "The learned potential PET-MAD began 18 scans and 40 guesses with the bonds half made, tried tops in 80 further arrangements of the spectators, and refined the lowest. DFT tried 3 of its lowest paths, and a lower one may exist. Moves between sites, of the spectators too, are taken to be faster than the step.", "known_errors": ["Against 15 barriers of small molecules on Ru, Rh, Ir and NiAl, derived from measurements (three are those of functionals that match molecular beams, one of them RPBE), the mean absolute error was 0.41 eV (46% of the mean size) in rev-vdW-DF2, 0.50 (55%) in r²SCAN+rVV10, 0.35 (39%) in optB88-vdW and 0.16 (18%) in RPBE. On average rev-vdW-DF2 put the 7 from the gas 0.56 eV (77%) too low, the 5 splittings on the surface 0.29 eV (31%) too low and the 3 recombinations 0.28 eV (22%) too high. In rev-vdW-DF2, 29 differences between them of over 0.2 eV (0.87 on average) were 58% off, and 86% had the right sign. So rev-vdW-DF2 missed our pass mark (0.2 eV and 25%, with differences under 50% off and 85% right in sign). RPBE met it. Trends between faces are barely tested. No measured case had a halogen, a precursor or a large ligand, or was on Mo or a silicide.", "In all 26 whole reactions that were checked against tabulated enthalpies (of metal halides, carbonyls and RuO₄), all four methods put the way from the gaseous precursor to the film too far uphill, by a mean 1.6 to 1.9 eV a molecule (47% to 57% of the mean size). Their spread doesn't show this error, and how it's shared among the steps is unknown.", "That check is of clean faces. Among spectators only two values were checked, water's binding among O on Ru and CO's barrier to burning among O on Rh (with 0.44 of a layer, against the measured 0.5), and the mean absolute error was 0.18 eV (20% of the mean size) in rev-vdW-DF2, 0.33 (37%) in r²SCAN+rVV10, 0.18 (21%) in optB88-vdW and 0.27 (30%) in RPBE. These are too few for a pass.", "A lower arrangement may exist. A fragment that is no step's reactant has seldom had such a start.", "Of 161 random states and tops on covered faces, a search twice as long from another seed found one lower by over 0.1 eV for 29 (18%), by 1.12 eV at most, and only a higher one for 25. It found one for 1 of the 2 that had none.", "In 14 random cases with no spin in the narrower cells, VASP's r²SCAN+rVV10 gave the saddles' heights over their two ends within 0.008 eV of this program's on average (1.0% of their mean size), and 0.04 eV at worst."], "outcome": "The top is a saddle that was converged on DFT's forces, with a negative curvature along its mode. DFT relaxations from its two sides gave the structures before and after it. Those could stop at 0.05 eV/Å, so either may be a shelf and no true minimum.", "top_above_the_reactants_eV": {"covered": {"rev-vdW-DF2": 1.21, "r²SCAN+rVV10": 1.08, "optB88-vdW": 1.49, "RPBE": 2.27, "range": "1.19 eV, 79% of their mean size (0.41 eV without RPBE)"}, "clean": {"rev-vdW-DF2": 0.51, "r²SCAN+rVV10": 0.46, "optB88-vdW": 0.58, "RPBE": 0.72}}, "top_above_the_free_molecule_eV": {"covered": {"rev-vdW-DF2": -0.85, "r²SCAN+rVV10": -1.66, "optB88-vdW": -0.6, "RPBE": 4.71, "range": "6.37 eV, 326% of their mean size (1.06 eV without RPBE)", "signs": "differ, but only by RPBE's"}, "clean": {"rev-vdW-DF2": -2.74, "r²SCAN+rVV10": -3.43, "optB88-vdW": -2.58, "RPBE": 1.03}}, "rise_of_the_top_from_the_clean_face_eV": {"rev-vdW-DF2": 1.89, "r²SCAN+rVV10": 1.77, "optB88-vdW": 1.98, "RPBE": 3.68, "range": "1.91 eV, 82% of their mean size (0.21 eV without RPBE)", "signs": "agree"}, "entrance": "PET-MAD pressed the molecule through the layer onto the slab and lifted it off in several ways, and DFT relaxed only the highest point of the lowest one or two, with the height of its centre held and springs that keep its bonds from stretching far, which can raise it. A point whose layer then moved by over 0.8 Å is passed over, so the easiest way in may be lower. It lay 5.0 Å from the slab, and at -0.70 eV against the free molecule in rev-vdW-DF2. So no clear barrier over the gas was seen, but the potential may hide one further in. The layer moved by up to 0.4 Å in that relaxation, so a point further in may lie higher.", "rates": {"about": "By transition-state theory, at kT/h over the highest in free energy of the top and the two sides, with no tunnelling, diffusion or count of equivalent paths. Where two fragments meet, a constant is per site, and is to be multiplied by both coverages. The adsorbate's atoms vibrate harmonically on a rigid slab, with imaginary modes and those under 50 cm⁻¹ raised to that, which understates the entropy of what is loosely bound. They leave out the layer's own vibrations and the entropy of its arrangements. The products apart have no energy here, so no rise to them is counted.", "°C": [200, 300, 400], "forward": {"rev-vdW-DF2_zero_point_change_to_the_top_eV": -0.22, "rev-vdW-DF2_prefactor_over_the_top_at_300_°C_per_s": "5.5e+11", "log10_rate_constant_per_s": {"rev-vdW-DF2": [1.2, 3.1, 4.4], "r²SCAN+rVV10": [2.6, 4.2, 5.4], "optB88-vdW": [-1.8, 0.6, 2.3], "RPBE": [-10.1, -6.2, -3.5], "range": [12.7, 10.4, 8.9], "range_without_RPBE": [4.4, 3.6, 3.1]}}, "from_the_gas": {"about": "Of an ideal gas that is trapped at every collision, and then either leaves or takes this step, on 15 sites a nm². It assumes a free way to where the path begins, which may be a ready hole in the layer, so the real chance may be orders of magnitude lower.", "collisions_per_site_and_s_at_10_Pa": [4600.0, 4200.0, 3900.0], "log10_chance_per_collision_if_the_way_in_is_free": {"rev-vdW-DF2": [0.0, -0.1, -0.5], "r²SCAN+rVV10": [0.0, 0.0, 0.0], "optB88-vdW": [-0.3, -1.3, -2.2], "RPBE": [-56.6, -48.0, -41.9], "range": [56.6, 48.0, 41.9], "range_without_RPBE": [0.3, 1.3, 2.2]}}}, "in_rev-vdW-DF2": {"apart": {"Rh(EtCp)(cod)*": "Rh to 3 Rh; C to 1 Rh (×4)"}, "along_the_path": {"before": {"eV_against_the_top_on_the_structures_mesh": -0.03, "parting_C6–H7_Å": 1.23, "bonded": "Rh to 5 Rh; C to 1 Rh (×7); H to 1 Rh"}, "top": {"eV_against_the_top_on_the_structures_mesh": 0.0, "parting_C6–H7_Å": 1.46, "bonded": "Rh to 5 Rh; C to 1 Rh (×7); H to 2 Rh"}, "after": {"eV_against_the_top_on_the_structures_mesh": -0.06, "parting_C6–H7_Å": 1.86, "bonded": "Rh to 5 Rh; C to 1 Rh (×7); H to 2 Rh"}}, "at_the_top": {"bonds_to_the_slab_Å": {"Rh1–Rh(s)": [2.64, 2.67, 2.74, 2.77, 2.91], "C6–Rh(s)": [2.31], "H7–Rh(s)": [1.75, 1.93], "C9–Rh(s)": [2.19], "C10–Rh(s)": [2.17], "C12–Rh(s)": [2.25], "C16–Rh(s)": [2.12], "C20–Rh(s)": [2.42], "C28–Rh(s)": [2.15]}, "own_bonds_Å": {"C2–C6": 1.51, "C6–C9": 1.45, "C9–C10": 1.47, "C10–C12": 1.42, "Rh1–C14": 2.17, "C12–C14": 1.5, "C9–C16": 1.49, "C14–C16": 1.5, "Rh1–C18": 2.16, "Rh1–C20": 2.28, "C18–C20": 1.43, "C20–C22": 1.52, "C22–C25": 1.54, "C25–C28": 1.5, "Rh1–C30": 2.22, "C28–C30": 1.46, "C30–C32": 1.55, "C18–C35": 1.51, "C32–C35": 1.55}, "bader_charge_e": 0.48, "bader_charges_e": {"Rh1": 0.3, "C2": 0.03, "C6": -0.06, "C9": -0.07, "C10": -0.08, "C12": -0.09, "C14": -0.09, "C16": -0.09, "C18": -0.06, "C20": -0.16, "C22": 0.03, "C25": 0.03, "C28": -0.1, "C30": -0.07, "C32": 0.03, "C35": 0.04}, "work_function_eV": {"the_layer_alone": 6.81, "with_it": 5.27}, "wavenumbers_cm-1": "515i 62 91 98 111 122 130 153 166 191 203 209 227 243 256 262 275 302 305 329 339 372 400 406 419 452 461 472 533 545 601 636 654 673 684 723 754 769 784 805 825 829 841 848 877 884 917 930 931 945 953 958 976 995 996 1016 1032 1037 1055 1065 1073 1112 1116 1131 1139 1163 1165 1174 1192 1217 1231 1243 1257 1270 1282 1302 1311 1324 1332 1341 1353 1368 1384 1389 1409 1427 1442 1444 1445 1468 1471 2672 2891 2919 2941 2948 2968 2973 2988 2988 2992 2997 3022 3027 3028 3041 3062 3067 3068 3109 3124", "to_the_nearest_spectators_Å": ["H23–O(l) 2.06", "H29–O(l) 2.22", "H19–O(l) 2.33"], "structure_Å": "Rh1 0.00 0.00 0.87; C2 3.72 5.22 3.26; H3 3.73 6.30 3.41; H4 4.74 4.89 3.02; H5 3.41 4.75 4.21; C6 2.72 4.84 2.20; H7 2.97 5.83 1.15; H8 1.73 5.30 2.33; C9 2.62 3.47 1.73; C10 3.58 2.38 1.98; H11 4.53 2.51 2.50; C12 2.93 1.14 1.79; H13 3.32 0.21 2.20; C14 1.46 1.39 1.69; H15 1.11 1.32 2.73; C16 1.35 2.83 1.29; H17 0.43 3.37 1.52; C18 0.50 -1.23 2.57; H19 1.43 -1.74 2.30; C20 -0.73 -1.77 2.10; H21 -0.58 -2.72 1.53; C22 -1.97 -1.72 2.98; H23 -2.46 -2.70 2.92; H24 -1.63 -1.64 4.02; C25 -3.03 -0.63 2.70; H26 -3.85 -1.02 2.08; H27 -3.52 -0.37 3.66; C28 -2.47 0.63 2.10; H29 -3.19 1.46 2.11; C30 -1.12 1.04 2.47; H31 -0.96 2.10 2.24; C32 -0.57 0.66 3.87; H33 -1.42 0.40 4.51; H34 -0.14 1.57 4.31; C35 0.49 -0.47 3.88; H36 1.50 -0.08 4.08; H37 0.30 -1.18 4.70; Rh(s) -0.27 1.11 -1.55; Rh(s) 0.30 -1.52 -1.60; Rh(s) 2.12 0.17 -0.87; Rh(s) -2.40 0.62 -0.05; Rh(s) -1.74 -1.93 -0.10; Rh(s) 3.41 4.57 0.02; Rh(s) 2.97 7.28 -0.11; Rh(s) 3.93 1.85 -0.09; Rh(s) 1.57 2.84 -0.81; O(l) -3.30 -4.42 2.16; O(l) -5.06 2.64 1.96; O(l) 1.57 -3.89 1.41"}}, "notes": ["In RPBE the reactant lies above the free molecule at this structure, so barriers and rates from that state mean little there."], "doubts": ["Some of these results are doubtful; see the notes after them."], "notes_on_the_results": {"doubts": ["Rh(EtCp)(cod)* on the clean face has a ring that lies on the slab, and holds its Rh by only one carbon, so it's well on the way to splitting.", "In rev-vdW-DF2 1 of 5 starts of Rh(EtCp)(cod)* on the clean face didn't stay as they were. The lowest of those became Rh(cod)* + (EtCp)*, 1.08 eV below the given state, which may be short-lived."]}, "run_times": ["a search for a fragment's layers with the learned potential PET-MAD (192 atoms): 8,826 s on 16 vCPUs (AMD EPYC).", "anneals by molecular dynamics, and relaxations with a learned potential, and not DFT (146 atoms): 90 s on one shared H100.", "relaxations with a learned potential, and not DFT (146 atoms): 2 s on one shared H100.", "rev-vdW-DF2 relaxation of a slab in our DFT code, 4 runs (146 atoms): 480 to 1,630 s each on 16 vCPUs (AMD EPYC, Intel Xeon).", "rev-vdW-DF2 single point on a slab in our DFT code, with a search for lower electronic states, 4 runs (146 to 183 atoms): 110 to 631 s each on 16 vCPUs (AMD EPYC).", "a search for a fragment's poses with the learned potential PET-MAD (157 atoms): 3,440 s on 16 vCPUs (AMD EPYC).", "a search for a step's saddles with the learned potential PET-MAD, 2 runs (157 to 183 atoms): 2,413 to 2,770 s each on 16 vCPUs (AMD EPYC, Intel Xeon).", "a search for a fragment's poses among spectators with the learned potential PET-MAD (183 atoms): 2,257 s on 16 vCPUs (AMD EPYC).", "rev-vdW-DF2 search for a saddle and its ends in our DFT code, with the learned potential PET-MAD choosing the steps (183 atoms): 3,897 s on 16 vCPUs (Intel Xeon).", "r²SCAN+rVV10 single point on a slab in our DFT code, with a search for lower electronic states, 2 runs (146 to 183 atoms): 307 to 884 s each on 16 vCPUs (AMD EPYC, Intel Xeon).", "optB88-vdW single point on a slab in our DFT code, with a search for lower electronic states, 2 runs (146 to 183 atoms): 99 to 131 s each on 16 vCPUs (AMD EPYC).", "RPBE single point on a slab in our DFT code, with a search for lower electronic states, 2 runs (146 to 183 atoms): 97 to 243 s each on 16 vCPUs (AMD EPYC, Intel Xeon).", "rev-vdW-DF2 force constants of an adsorbate by finite differences in our DFT code, 7 runs (183 atoms): 1,393 to 5,884 s each on 16 vCPUs (AMD EPYC, Intel Xeon)."]}